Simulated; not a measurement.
{"formula": "La2Au3Sb", "space_group": "Pmm2", "property": "plasma frequency and Fermi velocity", "method": {"name": "r²SCAN", "program": "The DFT code and BoltzTraP2 26.3.1", "known_error": "In our tests on 28 metals, its plasma frequencies missed the measured ones by 13% in the median and were mostly too high, most of all in the magnets Fe and FeSn, at 1.7 and 2.6 times the measured."}, "notes": ["BoltzTraP2 interpolated the bands from 1512 irreducible k-points. The sums over the Fermi surface are at 300 K, without spin–orbit coupling. The plasma frequency is Drude's, unscreened. All electrons are taken to have one mean free path λ, which isn't calculated. Correlations that make electrons heavier are left out."], "values": {"plasma_frequency_eV": 3.01, "rms_fermi_velocity_1e5_m_per_s": 4.48, "resistivity_times_mean_free_path_1e-16_ohm_m2": 26.2, "lowest_plasma_frequency_eV": 1.91, "highest_plasma_frequency_eV": 3.53, "resistivity_times_mean_free_path_along_best_axis_1e-16_ohm_m2": 19.4, "resistivity_times_mean_free_path_along_worst_axis_1e-16_ohm_m2": 61.0}, "structure": {"cell": {"a": 3.999, "b": 4.605, "c": 8.398}, "sites": [["La", "1a", 0, 0, 0], ["La", "1b", 0, 0.5, 0.4807], ["Au", "1c", 0.5, 0, 0.3262], ["Au", "1c", 0.5, 0, 0.6497], ["Au", "1d", 0.5, 0.5, 0.1552], ["Sb", "1d", 0.5, 0.5, 0.8247]], "relaxed_in": "r²SCAN", "starting_structure": "a calculated one from the Materials Project"}, "ground_state": {"method": "r²SCAN", "program": "dft", "energy_above_hull_meV_per_atom": 65, "magnetic_order": "none"}, "notes_on_the_results": {"notes": ["The plasma frequency is 3.53 eV along a, 3.33 along b and 1.91 along c, with a root mean square of 3.01. On their own k-mesh, these sums have 0.45 states per eV and atom at the Fermi level.", "The resistivity times λ is 19.4 × 10⁻¹⁶ Ω m² along a, 21.6 along b and 61.0 along c, with a harmonic mean of 26.2.", "The remaining notes are on the crystal's structure and ground state.", "Another structure of this formula, one from Alexandria in space group Fmmm, lies 29 meV per atom below the crystal."]}, "run_times": {"this_property": ["r²SCAN single point with band energies (6 atoms, 320 k-points, bands at 92 k-points): 27 s on 4 vCPUs (AMD EPYC).", "r²SCAN single point with band energies, 6 runs (6 atoms, 320 k-points): from 12 s (bands at 234 k-points) to 35 s (bands at 1,512 k-points) on 16 vCPUs (AMD EPYC), summing to 1.8 min.", "BoltzTraP2, band interpolation and Boltzmann transport, 4 runs (6 atoms, 5 bands): from 4 s (92 irreducible k-points) to 12 s (1,512 irreducible k-points) on 4 vCPUs (AMD EPYC), summing to 25 s.", "Together these used 31 vCPU-minutes."]}}